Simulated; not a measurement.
{"formula": "Mn7Pd9", "space_group": "I4/mmm", "property": "magnetic moments under pressure", "method": {"name": "r²SCAN, from cells of slightly less and more volume with the shape and atoms relaxed, at 0 K", "program": "dft", "known_error": "In our tests of r²SCAN on three strongly magnetic metals, the net moment's fall with pressure was within 12% of the measured one in two of them, but three times too small in YFe₂, and in 29 crystals whose d ln m/d ln V was 1 or more, another meta-GGA found no magnetic order in half, and typically differed by a factor of two in the rest."}, "notes": ["r²SCAN can give V, Cr or Mn moments that are too large, or that the real metal lacks, and may then make it far too soft. In one test, on ten metals in which a third or more of the atoms were of those elements and had at least 1 μB, three bulk moduli were 24 to 43% below the measured ones, and the rest within 18%.", "The remaining notes are on the crystal's structure and ground state.", "r²SCAN can give a metal moments that are too large, or that the real one lacks, and can choose the wrong order.", "r²SCAN's large moments on Mn made several metals' volumes over 5% too large in our tests."], "structure": {"cell": {"a": 8.02, "c": 7.348}, "sites": [["Mn", "2a", 0, 0, 0], ["Mn", "4c", 0, 0.5, 0], ["Mn", "8h", 0.2588, 0.2588, 0], ["Pd", "2b", 0, 0, 0.5], ["Pd", "16n", 0, 0.2517, 0.24]], "relaxed_in": "r²SCAN", "starting_structure": "a calculated one from the Materials Cloud three-dimensional crystals database, as copied in the data set Massive Atomic Diversity"}, "values": {"log_moment_slope_with_log_volume": 0.38, "hydrostatic_bulk_modulus_GPa": 145}, "ground_state": {"method": "r²SCAN", "program": "dft", "energy_above_hull_meV_per_atom": 0, "magnetic_order": "ferrimagnetic"}, "notes_on_the_results": {"notes": ["With 2% less and more volume (steps of 0.02 in ln V), and the shape and atoms relaxed, in the same magnetic order, the pressure changes by +3.05 and −2.76 GPa, which is a bulk modulus of 145 GPa. Each 1% of volume changes a by 0.39% and c by 0.21%.", "The integral of the spin density's size, which is 1.96 μB per atom, changes by −0.77% when squeezed and by +0.74% when stretched, so d ln m/d ln V is 0.38. The net moment changes by −0.031 and +0.031 μB per formula unit."]}, "run_times": {"this_property": ["r²SCAN relaxation in a fixed cell, 5 runs (16 atoms, 360 k-points, spin-polarised): from 71 s (2 steps) to 2.5 min (3 steps) on 16 vCPUs, summing to 11 min."]}}